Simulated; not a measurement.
{"formula": "ZnGeN2", "space_group": "I-42d", "property": "Raman spectrum", "method": {"name": "harmonic modes at Γ, from force constants, Born charges and Raman tensors by perturbation theory in r²SCAN, with Placzek's formula for a powder's areas at 532 nm and 300 K, off resonance", "program": "The DFT code, with our own scripts for the modes, their symmetries and their areas", "known_error": "In our tests on 40 insulators, half of 110 measured Raman lines were met within 1.4%, and nine in ten within 7%; the line of largest area was the one that is measured strongest in 8 of 10 crystals (whose spectra we took from memory), and no efficiency was set against a measured one."}, "notes": ["Strongest means of largest area. Widths aren't calculated, and a narrow line may stand taller.", "Only a few kinds of bond are examined in naming a mode's motion, so it may also stretch others.", "The remaining notes are on the crystal's structure and ground state.", "The gap in r²SCAN is typically 20 to 30% too narrow, by our tests."], "caution": "Some of these results are doubtful; see the notes after them.", "values": {"lines_allowed_by_symmetry": 13, "strongest_line_cm-1": 620, "strongest_line_percent_of_area": 87, "strongest_line_efficiency_1e-9_per_cm_per_sr": 480, "total_efficiency_1e-9_per_cm_per_sr": 550, "lines": [{"frequency_cm-1": 171, "symmetry": "E", "area_percent_of_strongest": 2, "kinetic_energy_and_motion": "Zn 86%"}, {"frequency_cm-1": 176, "symmetry": "B1", "area_percent_of_strongest": "<1", "kinetic_energy_and_motion": "Zn 88%"}, {"frequency_cm-1": 186, "symmetry": "B2", "area_percent_of_strongest": "<1", "kinetic_energy_and_motion": "Zn 56%, Ge 39%"}, {"frequency_cm-1": 230, "symmetry": "E", "area_percent_of_strongest": 2, "kinetic_energy_and_motion": "Ge 49%, Zn 46%"}, {"frequency_cm-1": 297, "symmetry": "E", "area_percent_of_strongest": "<1", "kinetic_energy_and_motion": "Ge 74%, Zn 21%"}, {"frequency_cm-1": 359, "symmetry": "B1", "area_percent_of_strongest": "<1", "kinetic_energy_and_motion": "Ge 86%"}, {"frequency_cm-1": 481, "symmetry": "E", "area_percent_of_strongest": 1, "kinetic_energy_and_motion": "N 92%"}, {"frequency_cm-1": 485, "symmetry": "B2", "area_percent_of_strongest": "<1", "kinetic_energy_and_motion": "N 87%"}, {"frequency_cm-1": 584, "symmetry": "E", "area_percent_of_strongest": 3, "kinetic_energy_and_motion": "N 83%, Ge 16%; stretches Ge–N"}, {"frequency_cm-1": 620, "symmetry": "A1", "area_percent_of_strongest": 100, "kinetic_energy_and_motion": "N 100%"}, {"frequency_cm-1": 666, "symmetry": "B1", "area_percent_of_strongest": "<1", "kinetic_energy_and_motion": "N 96%; stretches Ge–N"}, {"frequency_cm-1": 726, "symmetry": "E", "area_percent_of_strongest": 4, "kinetic_energy_and_motion": "N 93%; stretches Ge–N"}, {"frequency_cm-1": 741, "symmetry": "B2", "area_percent_of_strongest": 2, "kinetic_energy_and_motion": "N 92%; stretches Ge–N"}], "optical_modes_by_where_symmetry_allows_them": {"Raman": "A1 + 3B1", "Raman and infrared": "3B2 + 6E", "neither Raman nor infrared": "2A2"}, "mean_electronic_permittivity": 5.62}, "structure": {"cell": {"a": 4.552, "c": 8.742}, "sites": [["Zn", "4a", 0, 0, 0], ["Ge", "4b", 0, 0, 0.5], ["N", "8d", 0.2823, 0.25, 0.125]], "relaxed_in": "r²SCAN", "starting_structure": "a calculated one from the Alexandria database"}, "ground_state": {"method": "r²SCAN", "program": "dft", "energy_above_hull_meV_per_atom": 6, "magnetic_order": "none"}, "notes_on_the_results": {"notes": ["In the vibration at 620 cm⁻¹, with the largest move of an atom taken as 0.1 Å, the first-order changes of length include +0.05 Å for Ge–N (1.86 Å long) and −0.06 Å for Zn–N (2.03 Å long).", "With a least direct gap of only 2.04 eV in r²SCAN, the Raman strengths are rough, and in our test a gap of 1.2 eV gave ZnO the wrong strongest line. They grow fast as a gap narrows, so any error in the gap shows in them, and a laser of 2.33 eV that is near the real gap, or above it, gives other strengths, by resonance.", "Polar modes are given at their transverse frequencies, with only the Raman area that is scattered within about 15 cm⁻¹ of those. Their longitudinal and oblique waves scatter at other frequencies, up to 819 cm⁻¹, and are left out of the lines, the total and the shares.", "A separate calculation of its harmonic spectrum, by frozen waves, found no imaginary mode at its own wavevectors.", "The remaining notes are on the crystal's structure and ground state.", "The crystal lies 6 meV per atom above another structure of this formula, a measured one (COD 1528213) in space group Pna2_1."]}, "run_times": {"this_property": ["r²SCAN DFPT Γ-point phonons, permittivity and Born charges with their ground state (8 atoms, 147 k-points, further k-points of its own for the field's response): 23 s on 16 vCPUs (AMD EPYC).", "r²SCAN DFPT Raman tensors and χ⁽²⁾ with their ground state (8 atoms, 5×5×5 k-mesh, 9×9×9 k-mesh for the density and further k-points of its own for the field's response): 59 s on 16 vCPUs (AMD EPYC).", "Together these used 22 vCPU-minutes."]}}